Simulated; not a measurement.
{"formula": "Ca5Sb2As2", "space_group": "Cmce", "property": "refractive index and optical absorption", "method": {"name": "r²SCAN+rVV10 by independent particles, moved to HSE06's gap, without excitons, local fields, phonons or spin–orbit coupling", "program": "dft", "known_error": "In our tests on 54 crystals with direct gaps over 1.2 eV, it missed the refractive index measured below the gap by 3% on average, while Abbe numbers were about a quarter too high, and absorption near the edge was often only half the measured."}, "notes": ["Local fields, which are strong in a molecule or a molecular ion, would lower the index most along its bonds, and can halve the birefringence. If p, d or f levels of Sb form a band edge, spin–orbit coupling mixes them, which can brighten a weak or forbidden transition, though not one that parity forbids.", "Coordinates of k are in the reciprocal axes of the conventional cell."], "caution": "Some of these results are doubtful; see the notes after them.", "values": {"refractive_index_at_long_wavelengths": 3.11, "electronic_permittivity": 9.7, "refractive_index_at_589_nm": 3.66, "refractive_index_at_589_nm_by_polarisation": {"along a": 3.56, "along b": 3.63, "along c": 3.78}, "birefringence_at_long_wavelengths": 0.193, "birefringence_at_589_nm": 0.213, "abbe_number": null, "onset_of_direct_absorption_at_1_per_μm_eV": 1.21, "onset_above_band_gap_eV": 0.46, "onset_of_direct_absorption_at_10_per_μm_eV": 2.46, "direct_absorption_at_589_nm_per_μm": 3.6, "efficiency_of_an_ideal_solar_cell_0.5_μm_thick_by_direct_absorption_percent": 16.8}, "structure": {"cell": {"a": 15.677, "b": 7.915, "c": 7.961}, "sites": [["Ca", "4a", 0, 0, 0], ["Ca", "16g", 0.1527, 0.171, 0.3383], ["Sb", "8f", 0, 0.1252, 0.626], ["As", "8d", 0.198, 0, 0]], "relaxed_in": "r²SCAN+rVV10", "starting_structure": "a guess, made by putting other elements into another crystal's structure, and relaxing or resizing it with learned potentials"}, "ground_state": {"method": "r²SCAN+rVV10", "program": "dft", "energy_above_hull_meV_per_atom": 0, "magnetic_order": "none"}, "notes_on_the_results": {"notes": ["Every transition is moved up by 0.31 eV, which makes the least direct gap 1.09 eV, as in HSE06. The band gap in HSE06 is 0.74 eV, and without phonons nothing is absorbed between the two.", "The transition across r²SCAN+rVV10's least direct gap, at a point near k = (0.01, 0.34, 0.18), is forbidden or nearly so: its Kane energy 2|p|²/m is under 0.01 eV. The first transition at that point whose mean Kane energy is 1 eV or more lies 1.53 eV higher.", "The polarisations' onsets lie close together: their spread, from where one reaches 1 per μm to where all do, is 0.06 eV.", "Up to 8 eV, the mean ε₂, smoothed by 0.1 eV, has peaks of 1.9 at 1.4 eV and 16 at 3.2 eV.", "Light of 589 nm lies above the direct gap, so the index there is the real part of a complex one, which we haven't tested and which can change fast with the wavelength. The mean index rises by 1.2713 from 656 to 486 nm, for an Abbe number of 2.1, which doesn't count, since the crystal absorbs at or near those wavelengths.", "Sunlight (AM1.5G) offers 58.2 mA/cm² above the band gap of 0.74 eV, of which a film 500 nm thick on a mirror, with no reflection at its front, absorbs 40.1 by direct transitions. With only the radiative loss of a perfect absorber with that gap, a film's efficiency would be 16.8%. With so indirect a gap a real film also absorbs with a phonon's help, as silicon does, and could be far more efficient.", "The onsets share the error of HSE06's gap. In our tests on 27 semiconductors to which it gave under 1 eV, HSE06 missed the measured gap by 0.2 eV on average.", "The remaining notes are on the crystal's structure and ground state.", "In r²SCAN+rVV10, a gap as narrow as this crystal's is often half the real one, or less."]}, "run_times": {"this_property": ["HSE06 single point with band energies (18 atoms, 36 k-points, bands at 7 k-points): 35 s on 32 vCPUs (AMD EPYC).", "r²SCAN+rVV10 single point with independent-particle optics (18 atoms, 90 k-points, 248 bands, k·p interpolation between the k-points): 51 s on 16 vCPUs (AMD EPYC).", "r²SCAN+rVV10 single point with independent-particle optics (18 atoms, 90 k-points, 1 k-point for the optics, 78 empty bands): 23 s on 16 vCPUs (AMD EPYC).", "Together these used 38 vCPU-minutes."]}}